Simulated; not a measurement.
{"formula": "Ca2MnNbO6", "space_group": "P2_1/c", "property": "magnetic ground state among collinear orders", "method": {"name": "r²SCAN+U (U = 1.7 eV on Mn)", "program": "dft", "known_error": "On oxides and halides with a U in our tests, it told rightly whether a magnet has a net moment or is an antiferromagnet in 158 of 184, missed measured ordered moments by 0.3 μB on average, and gave an order to 10 of 11 that really have none. Its competing phases and elements may have used any of our builds. Put on one zero, their energies agreed within 0.13 meV per atom in nine of ten, but about one magnetic run in fifty ended in another state."}, "notes": ["The moments are spins alone, and a site's is that within a sphere whose radius is about 0.4 of its atom's shortest bond.", "In our tests on oxides, the gap in r²SCAN with a U missed measured ones by 0.5 eV on average, and was about as often too wide as too narrow."], "caution": "Some of these results are doubtful; see the notes after them.", "values": {"magnetic_order": "antiferromagnetic", "kind_of_order_is_decided_in_this_method": true, "net_moment_μB_per_formula_unit": 0.0, "site_moments_μB": {"Mn": [3.3, -3.3]}, "list_of_orders": [{"order": "the ground state's order (spins opposed in half of the Mn–Mn pairs at 5.43 Å, half at 5.46 Å, all at 5.48 Å and all at 5.64 Å)", "energy_meV_per_magnetic_atom": -4.0}, {"order": "parallel spins", "energy_meV_per_magnetic_atom": 0}, {"order": "spins opposed in all of the Mn–Mn pairs at 5.43 Å, all at 5.46 Å, none at 5.48 Å and none at 5.64 Å", "energy_meV_per_magnetic_atom": 0.2}, {"order": "spins opposed in half of the Mn–Mn pairs at 5.43 Å, half at 5.46 Å, none at 5.48 Å and none at 5.64 Å", "energy_meV_per_magnetic_atom": 0.7}]}, "structure": {"cell": {"a": 5.481, "b": 5.642, "c": 9.29, "beta": 125.74}, "sites": [["Ca", "4e", 0.2592, 0.0517, 0.7498], ["Mn", "2a", 0, 0, 0], ["Nb", "2d", 0.5, 0, 0.5], ["O", "4e", 0.1553, 0.0274, 0.2427], ["O", "4e", 0.254, 0.6952, 0.0457], ["O", "4e", 0.3516, 0.2104, 0.0462]], "relaxed_in": "r²SCAN+U (U = 1.7 eV on Mn)", "starting_structure": "a calculated one from the Alexandria database"}, "ground_state": {"method": "r²SCAN+U", "program": "dft", "energy_above_hull_meV_per_atom": 7}, "notes_on_the_results": {"notes": ["By their coarse meshes of k-points, the list's energies can be several meV off.", "Spins are opposed in half of the Mn–Mn pairs at 5.43 Å and in half at 5.46 Å. The spins form alternating (1 1 −1) layers, 3.9 Å apart.", "This is the lowest state found from eight collinear starts. The list's distances and energies, per Mn, are from rougher runs with fewer k-points, on the structure relaxed from parallel spins. With the full k-points, and relaxed only where that promised a gain, this state lies 4.0 meV per Mn below parallel spins. Relaxing this order promised next to no gain, so its structure is the one to which the parallel start relaxed. The list leaves out further states, from +1.5 up.", "The electrons with a U may settle in several states, and this is the lowest that a search found in this cell."]}}